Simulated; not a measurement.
{"conductor": "WSi2 (C11b)", "boundary": "(104)[010] symmetric tilt boundary", "disorientation_deg": 63, "series": ["The resistance of grain boundaries in WSi2 (C11b): symmetric tilt about [010]", "The resistance of grain boundaries in WSi2 (C11b): twins by 180° about the boundary's normal", "The resistance of the (104)[010] symmetric tilt boundary in C11b conductors"], "method": "Landauer transmission at zero bias between two semi-infinite perfect crystals, from plane-wave PAW DFT in our DFT code, in r²SCAN, PBEsol, LAK (the meta-GGA of Lebeda, Aschebrock and Kümmel) and PBEsol+SOC (with spin–orbit coupling), all on one structure. The junction's potential comes from a slab of 266 atoms, with about 25 Å or more of each crystal, k-points that span 38 Å or more, a Gaussian smearing of 0.1 eV and no search for lower electronic states. The program then solved that slab again with Fermi–Dirac occupations at 300 K, on k-points that it chose for an error of 1% in the resistance (240 inequivalent ones in r²SCAN, where the table of runs counts the first run's). Each crystal's potential comes from a bulk run of its own. The plane waves fade out smoothly around 330 eV in r²SCAN, 330 eV in PBEsol, 570 eV in LAK and 330 eV in PBEsol+SOC. The conductance per area, G, is averaged over the electrons' energies at 300 K, with the atoms at rest, and is summed over 386 inequivalent k-points in r²SCAN, which the program refined. With G₁ and G₂ the perfect crystals' ballistic conductances, the specific resistance is 1/G − (1/G₁ + 1/G₂)/2, a formula that takes the arriving electrons' directions to be randomised. 1 fΩ m² is 10⁻¹⁵ Ω m².", "structure_found_by": "The clean boundary is flat, ordered and at 0 K. 3,558 trials on interatomic potentials, ranked by the learned potential PET-MAD, proposed its forms, at the crystal's own composition. r²SCAN relaxed the best in a periodic bicrystal, whose boundaries are about 12 Å apart, and this is the lowest that ended soundly, or the simplest that ties with it. It was then set between two perfect crystals at r²SCAN's lattice, which were held at the offset of that bicrystal's grains, and r²SCAN relaxed the 24 Å between them again, in a slab with about 7 Å or more of each.", "tests": "On 15 ordered grain boundaries in 11 conductors, 25 Å of each crystal in the slab changed the resistance by at most 0.5%. Relaxing a region about 10 Å thicker around each of those boundaries changed its resistance by at most 2%. As a second code, SIESTA with TBtrans repeated 200 of our smaller ordered boundaries in PBEsol, on the same structures and by the same formula. Of those, 95 had a guest, and 183 were drawn at random. It gave no result on 2 more. Our DFT code's whole resistance differed from SIESTA's by a median 1.3%, and by at most 20%.", "lab_check": "We found no usable measurement of the resistance of a boundary or fault in such a compound. On elemental metals' clean boundaries this method missed its lab check, as in earlier studies, since real polycrystals resisted up to several times as much.", "doubts": ["Some of these results are doubtful; see the notes after them."], "results": {"r²SCAN": {"specific_resistance_fOhm_m2": 10.4, "conductance_per_fOhm_m2": 0.05958, "perfect_crystal's_ballistic_conductance_per_fOhm_m2": 0.155, "percent_of_channels_reflected": 61.7, "program's_estimate_of_the_k_sum's_error_in_the_conductance_percent": 0.7}, "PBEsol": {"specific_resistance_fOhm_m2": 9.58, "conductance_per_fOhm_m2": 0.06465, "perfect_crystal's_ballistic_conductance_per_fOhm_m2": 0.17, "percent_of_channels_reflected": 61.9, "program's_estimate_of_the_k_sum's_error_in_the_conductance_percent": 0.8}, "LAK": {"specific_resistance_fOhm_m2": 10.8, "conductance_per_fOhm_m2": 0.05674, "perfect_crystal's_ballistic_conductance_per_fOhm_m2": 0.147, "percent_of_channels_reflected": 61.4, "program's_estimate_of_the_k_sum's_error_in_the_conductance_percent": 0.7}, "PBEsol+SOC": {"specific_resistance_fOhm_m2": 9.56, "conductance_per_fOhm_m2": 0.06413, "perfect_crystal's_ballistic_conductance_per_fOhm_m2": 0.166, "percent_of_channels_reflected": 61.3, "program's_estimate_of_the_k_sum's_error_in_the_conductance_percent": 0.9}}, "range_across_methods_as_percent_of_their_mean": 12.6, "resistivity_that_one_such_boundary_across_a_line_every_10_nm_would_add_uOhm_cm": {"r²SCAN": 104, "PBEsol": 95.8, "LAK": 108, "PBEsol+SOC": 95.6}, "copper_calculated_likewise": {"boundary": "Σ5 (210)[001] symmetric tilt boundary", "specific_resistance_fOhm_m2": {"r²SCAN": 0.142, "PBEsol": 0.14, "LAK": 0.146}, "this_boundary's_over_that": {"r²SCAN": 73, "PBEsol": 68, "LAK": 74}}, "the_boundary": {"about": "In r²SCAN, for the clean boundary in the periodic bicrystal. A bond joins unlike atoms within 3.27 Å. An atom is disturbed if its neighbours lie, as a root mean square, over a tenth of the shortest bond from their places in either grain.", "lattice_constants_A": [3.212, 3.212, 7.804], "energy_J_m2": 1.869, "excess_volume_A3_per_A2": 0.22, "repeat's_area_A2": 48.3, "the_boundary's_plane_is": "no mirror or glide plane", "disturbed_atoms_per_nm2": 31.1, "net_bonds_missing_per_nm2": 14.5, "shortest_distances_A": {"bicrystal": {"Si–Si": 2.35, "Si–W": 2.31, "W–W": 3.01}, "bulk": {"Si–Si": 2.58, "Si–W": 2.61, "W–W": 3.21}}}, "its_electrons": {"method": "r²SCAN", "percent_reflected_at_0.15_eV_below_the_Fermi_level_at_it_and_0.15_eV_above": [61, 61, 62], "least_and_most_Bader_charge_e": {"between_the_crystals": {"Si": [-0.17, 0.16], "W": [-0.09, 0.27]}, "in_the_lower_crystal": {"Si": -0.04, "W": 0.08}}}, "structure": {"repeat_in_the_plane_A": [[3.2116, 0.0, 0.0], [0.0, 15.0309, 0.0]], "lower_crystal": {"fills_the_heights_below_A": -0.066, "vectors_A": [[3.2116, 0.0, 0.0], [0.0, 15.0309, 0.0], [-1.6058, 6.143, 0.8337]], "atoms_A": [["W", 1.606, 2.014, 1.467], ["Si", 1.606, 3.371, 3.7], ["Si", 1.606, 4.709, 5.903]]}, "atoms_between_A": [["Si", 0.0, 6.802, 0.064], ["Si", 1.606, 8.859, 0.357], ["W", 0.0, 10.909, 0.629], ["Si", 1.606, 12.956, 0.896], ["Si", 0.0, 15.014, 1.199], ["W", 1.606, 2.024, 1.482], ["Si", 0.0, 4.058, 1.746], ["Si", 1.606, 6.112, 2.04], ["W", 0.0, 8.156, 2.291], ["Si", 1.606, 10.204, 2.552], ["Si", 0.0, 12.275, 2.851], ["W", 1.606, 14.32, 3.134], ["Si", 0.0, 1.327, 3.42], ["Si", 1.606, 3.379, 3.732], ["W", 0.0, 5.409, 3.993], ["Si", 1.606, 7.452, 4.23], ["Si", 0.0, 9.52, 4.499], ["W", 1.606, 11.57, 4.769], ["Si", 0.0, 13.62, 5.06], ["Si", 1.606, 0.65, 5.386], ["W", 0.0, 2.689, 5.687], ["Si", 1.606, 4.719, 5.963], ["Si", 0.0, 6.773, 6.218], ["W", 1.606, 8.818, 6.409], ["Si", 0.0, 10.875, 6.681], ["Si", 1.606, 12.925, 7.014], ["W", 0.0, 14.968, 7.297], ["Si", 1.606, 1.959, 7.656], ["Si", 0.0, 4.013, 7.975], ["W", 1.606, 6.095, 8.223], ["Si", 0.0, 8.148, 8.359], ["Si", 1.606, 10.223, 8.576], ["W", 0.0, 12.222, 8.938], ["Si", 1.606, 14.245, 9.201], ["Si", 0.0, 1.288, 9.626], ["W", 1.606, 3.289, 9.924], ["Si", 0.0, 5.332, 10.121], ["Si", 1.606, 7.66, 10.361], ["W", 0.0, 9.602, 10.401], ["Si", 1.606, 11.497, 10.96], ["Si", 0.0, 13.484, 11.187], ["W", 1.606, 0.382, 11.412], ["Si", 1.606, 6.337, 12.321], ["Si", 0.0, 8.49, 12.421], ["Si", 1.606, 2.531, 12.452], ["W", 0.0, 4.402, 12.46], ["Si", 0.0, 14.988, 13.193], ["W", 1.606, 12.922, 13.253], ["Si", 0.0, 10.913, 13.333], ["Si", 1.606, 9.011, 14.137], ["W", 0.0, 6.918, 14.288], ["Si", 1.606, 4.879, 14.47], ["Si", 0.0, 2.81, 14.629], ["W", 1.606, 0.74, 14.946], ["Si", 0.0, 13.656, 15.239], ["Si", 1.606, 11.627, 15.53], ["W", 0.0, 9.624, 15.961], ["Si", 1.606, 7.582, 16.219], ["Si", 0.0, 5.516, 16.46], ["W", 1.606, 3.472, 16.654], ["Si", 0.0, 1.452, 16.915], ["Si", 1.606, 14.424, 17.211], ["W", 0.0, 12.382, 17.495], ["Si", 1.606, 10.353, 17.845], ["Si", 0.0, 8.274, 18.147], ["W", 1.606, 6.219, 18.389], ["Si", 0.0, 4.168, 18.618], ["Si", 1.606, 2.122, 18.901], ["W", 0.0, 0.081, 19.155], ["Si", 1.606, 13.08, 19.441], ["Si", 0.0, 11.024, 19.775], ["W", 1.606, 8.98, 20.058], ["Si", 0.0, 6.926, 20.321], ["Si", 1.606, 4.861, 20.601], ["W", 0.0, 2.819, 20.846], ["Si", 1.606, 0.785, 21.111], ["Si", 0.0, 13.761, 21.418], ["W", 1.606, 11.723, 21.692], ["Si", 0.0, 9.679, 21.983], ["Si", 1.606, 7.611, 22.275], ["W", 0.0, 5.566, 22.531], ["Si", 1.606, 3.521, 22.798], ["Si", 0.0, 1.471, 23.094], ["W", 1.606, 14.46, 23.35], ["Si", 0.0, 12.421, 23.636], ["Si", 1.606, 10.362, 23.94]], "upper_crystal": {"fills_the_heights_above_A": 24.066, "vectors_A": [[-3.2116, 0.0, 0.0], [0.0, -15.0309, 0.0], [1.6058, -6.143, 0.8337]], "atoms_A": [["W", 1.606, 13.017, 13.362], ["Si", 1.606, 11.66, 15.595], ["Si", 1.606, 10.322, 17.798]]}}, "notes_on_the_results": {"doubts": ["In r²SCAN, PBEsol, LAK and PBEsol+SOC: a crystal has few channels. ", "In PBEsol and PBEsol+SOC: the program didn't reach its target for the k-points.", "In the transmission's longer slab r²SCAN leaves a force of 0.13 eV/Å on a relaxed atom."]}, "run_times": ["r²SCAN relaxation between two leads, in our DFT code (136 atoms): 12 s on one H200.", "r²SCAN transmission in our DFT code (266 atoms): 562 s on one H200.", "PBEsol transmission in our DFT code (266 atoms): 334 s on one H200.", "LAK transmission in our DFT code (266 atoms): 5,748 s on one H200.", "PBEsol+SOC transmission in our DFT code (266 atoms): 5,390 s on one H200."]}